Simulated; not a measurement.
{"formula": "Cu10Si3", "space_group": "P6_3/m", "property": "optical response and colour of a metal", "method": {"name": "r²SCAN", "program": "dft", "known_error": "In our tests on 21 metals, its reflectance near 633 nm missed the measured one by 4 percentage points in the median, but by 19 to 28 in copper, TiN and AuAl₂, and in an earlier test by 38 in VN."}, "notes": ["The spectrum is that of independent particles, without local fields or spin–orbit coupling. The free electrons' damping isn't calculated, but taken as 0.1 eV. The transitions between bands are smeared by 0.1 eV, and their lifetimes, which would smooth peaks and dips, are left out.", "A reflectance is a flat surface's at normal incidence, and the colour is that of its mirror reflection in daylight. They and ε are means over polarisations. The film is free-standing and has that mean ε, and the sunlight is AM1.5G. The sphere is far smaller than the wavelength, and a value for a range is a mean over photon energy. The dip is the lowest clear local minimum from 390 to 750 nm, and its place is only rough.", "r²SCAN puts the filled d bands of Cu too high, so any transitions from them begin too low, in a true metal by some tenths of an eV.", "The lowest plasmon is taken as the first energy at which ε₁ rises through zero with an ε₂ under 2, or under 5 if that zero is sharp. The strongest peak of energy loss can lie far higher. Over 8 eV ε₁ often grazes zero, so the plasmon can be many eV wide, and another zero could have counted. Its energy hasn't been tested against measurement."], "caution": "The crystal's structure or ground state is in some doubt; see the notes after the results.", "structure": {"cell": {"a": 6.987, "c": 7.306}, "sites": [["Cu", "2b", 0, 0, 0], ["Cu", "2c", "1/3", "2/3", 0.25], ["Cu", "4f", "1/3", "2/3", 0.5895], ["Cu", "12i", 0.0247, 0.3472, 0.0821], ["Si", "6h", 0.3266, 0.3113, 0.25]], "relaxed_in": "r²SCAN", "starting_structure": "a guess, made by putting other elements into another crystal's structure, and relaxing or resizing it with learned potentials"}, "values": {"unscreened_plasma_energy_of_free_electrons_eV": 6.07, "polarisation_of_plasmon_and_onset": "none, as they are those of the mean ε", "lowest_plasmon_eV": 15.89, "interband_onset_eV": null, "reflectance_percent": {"450 nm": 51, "550 nm": 64, "633 nm": 61, "650 nm": 60}, "permittivity_at_633_nm": {"ε1": -5.4, "ε2": 27}, "dip_in_reflectance": {"wavelength_nm": 420, "reflectance_percent": 50}, "interband_ε2": {"0.5 eV": 55, "0.75 eV": 25, "1 eV": 14, "1.25 eV": 13, "1.5 eV": 22, "2 eV": 26, "3 eV": 14, "5 eV": 6.8}, "plasmonic_quality_−ε1/ε2_at_633_nm": 0.2, "colour_CIELAB": {"L*": 83, "a*": -2, "b*": 10, "C*": 11}, "sunlight_absorbed_by_an_opaque_piece_percent": 35, "daylight_through_a_10_nm_film_percent": 22, "width_of_hyperbolic_range_eV": 0.0, "absorption_of_a_small_sphere_in_water_um2_per_um3": {"400 to 700 nm": 16, "700 to 1350 nm": 5.9}, "mean_interband_ε2_from_800_to_2500_nm": 21}, "ground_state": {"method": "r²SCAN", "program": "dft", "energy_above_hull_meV_per_atom": 81, "magnetic_order": "none"}, "notes_on_the_results": {"notes": ["The free electrons' plasma energy is 6.07 eV (6.1 across c and 6.0 along c). The mean ε₁ first rises through zero at 1.42 eV, but with an ε₂ of 18 that is too damped to count as a plasmon. The lowest zero that is sharp, or has little loss, is the plasmon at 15.89 eV.", "Up to 8 eV, the mean ε₂ of the transitions between bands has a local peak of 26 at 1.9 eV. It is already over 1 at 0.3 eV, the lowest energy that is looked at, so no onset is given. A clear window, in which it stays under 1 just above the plasmon, is looked for only where the plasmon lies under 5 eV.", "At 633 nm, depending on the polarisation, it reflects 58% across c and 68% along c, a contrast of 10 points.", "The absorption of a small sphere of it in water has no strong, clear peak between 0.5 and 5 eV, but rises to 71 μm² per μm³ by 5 eV. The sphere's plasmon needs ε₁ near −3.5 and a small ε₂.", "From 1.23 eV to 1.67 eV, ε₁ is negative for one polarisation and positive for another. But to count as hyperbolic it has to be larger in size than ε₂ in both, and no such range is 0.05 eV wide. Within that stretch it comes nearest at 1.40 eV, where ε is −8.7 + 14i across c and 15 + 25i along c.", "The remaining notes are on the crystal's structure and ground state.", "Another structure of this formula, one built by analogy with a form of Cu₁₀Sn₃, in space group P6_3, lies 50 meV per atom below the crystal."]}, "run_times": {"this_property": ["r²SCAN single point with independent-particle optics (26 atoms, 294 k-points, 304 bands, k·p interpolation between the k-points): 1.7 min on 16 vCPUs (AMD EPYC)."]}}